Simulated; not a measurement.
{"formula": "EuNi4B", "space_group": "P6/mmm", "property": "magnetic ordering temperature, exchange couplings and magnons", "method": {"name": "r²SCAN+U (U = 5.4 eV on Eu) linear response, with a classical Monte Carlo", "program": "The DFT code and UppASD 6.0.2"}, "notes": ["The spins are turned slightly, with all the electrons free to relax, and the energy is mapped on E = −Σ J e·e over pairs of unit vectors, so a positive J favours parallel spins.", "The Curie–Weiss temperature is much rougher than an ordering temperature, and can have the wrong sign where couplings compete.", "A coupling's neighbours are the number of such pairs that an atom of its first site has, on average.", "An element's sites are numbered as they come in the structure.", "The remaining notes are on the crystal's structure and ground state.", "r²SCAN puts Eu's filled 4f levels too high, which narrows the gap of a compound of divalent Eu or closes it, and its volume can be 5% too small. It also binds trivalent Eu too weakly, by about 0.6 eV for each Eu atom beyond its usual error, in our test against measurement.", "r²SCAN can choose the wrong magnetic order in a metal."], "caution": "Some of these results are doubtful; see the notes after them.", "values": {"curie_temperature_K": 70, "mean_field_temperature_K": 105, "curie_weiss_temperature_K": 105, "model_keeps_the_order": true, "magnon_bandwidth_meV": 12, "mean_spins_with_what_they_induce_μB": {"Eu1": 6.7, "Eu2": 6.96}, "chief_couplings": [{"pair": "Eu1–Eu2", "distance_Å": 3.41, "neighbours": 2, "J_meV": 5.59}, {"pair": "Eu1–Eu2", "distance_Å": 6.09, "neighbours": 12, "J_meV": 0.9}, {"pair": "Eu1–Eu1", "distance_Å": 5.04, "neighbours": 6, "J_meV": 2.11}, {"pair": "Eu1–Eu1", "distance_Å": 8.49, "neighbours": 12, "J_meV": -0.22}, {"pair": "Eu1–Eu1", "distance_Å": 10.08, "neighbours": 6, "J_meV": -0.37}, {"pair": "Eu2–Eu2", "distance_Å": 5.04, "neighbours": 6, "J_meV": 1.38}]}, "structure": {"cell": {"a": 5.041, "c": 6.825}, "sites": [["Eu", "1a", 0, 0, 0], ["Eu", "1b", 0, 0, 0.5], ["Ni", "2c", "1/3", "2/3", 0], ["Ni", "6i", 0.5, 0, 0.2945], ["B", "2d", "1/3", "2/3", 0.5]], "relaxed_in": "r²SCAN", "starting_structure": "a calculated one from the Materials Project"}, "ground_state": {"method": "r²SCAN", "program": "dft", "energy_above_hull_meV_per_atom": 0, "magnetic_order": "ferromagnetic"}, "notes_on_the_results": {"notes": ["Europium's couplings are weak, so they can be sensitive to the PAW data, to the U, and to the orbitals on which that acts, which here are orthogonalised pseudo-atomic ones.", "In this calculation it is a metal. The moment on Ni1 (0.16 μB) counts as induced, and not as a spin. Induced moments are by Hirshfeld's partitioning.", "All of one atom's couplings add up to: Eu1 +24.2, Eu2 +29.9 meV. The model fades them out between 12 and 24 Å, and each sum is of the faded ones, though the chief couplings are given whole.", "In the model this order is stable against every small turn, so no spiral, canting or other order lies lower.", "The magnons are from linear spin-wave theory without anisotropy, and the stiffness D of ħω = Dq² is 8.8 meV Å². That is an exchange stiffness A of 0.32 pJ/m. But the long waves depend too much on distant couplings for that to be given as a value. The higher magnons would be broadened by the electrons' spin flips.", "The response is on a k-mesh of 800 points, with a smearing of 0.1 eV.", "A metal's distant couplings converge slowly. In our test on 142 metals of up to 16 atoms, by the force theorem, a k-mesh 1.5 times as fine, with the couplings faded out by 36 Å, changed the mean-field temperature by a median 1%. It changed those stiffnesses and magnon speeds that we would give as values by a median 3%, and one in ten by over 14%, and it reversed the order's stability against small turns in 9 of the metals."]}, "run_times": {"this_property": ["r²SCAN+U single point (12 atoms, 108 k-points, spin-polarised, light settings): 11 s on 4 vCPUs (AMD EPYC).", "r²SCAN+U single point with exchange couplings (12 atoms, 800 k-points, spin-polarised): 23 min on 8 vCPUs (Intel Xeon).", "UppASD, classical Heisenberg Monte Carlo temperature scan with the model's ground state and spin waves (2 spins and 746 couplings per cell, supercells of some thousands of spins): 4.4 min on 2 vCPUs (AMD EPYC).", "Together these used 3.2 vCPU-hours."]}}